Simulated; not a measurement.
{"formula": "Cu2InGaTe2Se2", "space_group": "C2", "property": "large polarons", "method": {"name": "r²SCAN+rVV10, by Fröhlich's model and Feynman's solution of it, from the band masses, the Born charges and the vibrations at Γ, with the response to a field in r²SCAN", "program": "dft", "known_error": "In our tests on six simple semiconductors and halides, the electrons' coupling lay within 20% of the value that follows from measurements in five (listed by Devreese, arXiv:cond-mat/0004497) and was half of it in CuCl (whose measured phonon we took from memory), and holes, edges of d or f bands and compounds of Pb, Bi or Po weren't tested."}, "notes": ["Spin–orbit coupling is left out. Where an edge is made of the levels of In or Te or Se, other than s levels, it can change that carrier's mass severalfold, and the other values change with the mass.", "Masses are in electron masses, at the polar phonons' energy from each band edge, and α is the Fröhlich coupling. The model leaves out short-range forces, which can trap a carrier whatever its α.", "The remaining notes are on the crystal's structure and ground state.", "r²SCAN+rVV10 puts Cu's and Ag's filled d levels too high, so such a compound's gap is typically 0.6 to 1.1 eV too narrow, and can close.", "With spin–orbit coupling a gap in r²SCAN+rVV10 is usually too narrow, so it needn't be nearer the real one than the gap without."], "caution": "Some of these results are doubtful; see the notes after them.", "structure": {"cell": {"a": 8.336, "b": 11.744, "c": 5.893, "beta": 134.89}, "sites": [["Cu", "2a", 0, 0, 0], ["Cu", "2b", 0, 0.2748, 0.5], ["In", "2a", 0, 0.5055, 0], ["Ga", "2b", 0, 0.769, 0.5], ["Te", "4c", 0.2236, 0.1433, 0.9858], ["Se", "4c", 0.2354, 0.8826, 0.4725]], "relaxed_in": "r²SCAN+rVV10", "starting_structure": "a calculated one from the Materials Project"}, "values": {"electron_frohlich_coupling": 0.089, "electron_polaron_binding_meV": 2.2, "electron_polaron_mass_m_e": 0.06, "hole_frohlich_coupling": 0.24, "hole_polaron_binding_meV": 5.9, "hole_polaron_mass_m_e": 0.39, "mean_longitudinal_polar_phonon_meV": 24}, "ground_state": {"method": "r²SCAN+rVV10", "program": "dft", "energy_above_hull_meV_per_atom": 34, "magnetic_order": "none"}, "notes_on_the_results": {"notes": ["ε∞ is 11.29 and ε₀ is 13.7, and 1/ε∞ − 1/ε₀, as a mean over directions, is 0.0158. The longitudinal polar modes that screen most lie between 20 and 28 meV.", "Electrons, at Γ: the conductivity mass is 0.059, and α uses ⟨√m⟩² = 0.056. Summed over the polar modes, α is 0.09, and with a mean phonon of 24 meV the length √(ħ/2mω) is 52.9 Å. The polaron is bound by 2.2 meV, and its mass is 0.060.", "Holes, at Γ: the conductivity mass is 0.36, and α uses ⟨√m⟩² = 0.41, over 2 bands. Summed over the polar modes, α is 0.24, and with a mean phonon of 24 meV the length √(ħ/2mω) is 19.6 Å. The polaron is bound by 5.9 meV, and its mass is 0.39. With the band's anisotropy, the coupling adds to the polaron's mass, to first order, as α = 0.35 would in a round band. By direction and band, the masses run from about 0.066 to 3.3 or more, so one mass stands for them only roughly.", "Each band within 0.12 eV of an edge is calculated out to 0.4 Å⁻¹ from it, and interpolated smoothly between the calculated directions. The conductivity mass is from the carriers' mean squared speed in those bands, by Boltzmann's weights. Their kT is set to two fifths of the phonons' energy, so that a parabolic band's current would be carried at that energy.", "For the coupling and the range of masses, a band is taken as a parabola in each direction, which understates α and the polaron's mass where it flattens further out. Where it doesn't reach the phonons' energy, the parabola is fitted where it comes nearest to that, and is rough. In the coupling, a split-off band counts by its Boltzmann factor at 300 K, or is left out if it's over 0.04 eV away and flat in some direction. A polaron's mass is the conductivity mass times the factor that Feynman's whole solution gives for the ellipsoid that best fits its band.", "With so narrow a calculated gap, ε∞ and a light band's mass can be far off, and the polarons' values with them."]}, "run_times": {"this_property": ["r²SCAN+rVV10 finite-difference Γ-point phonons with their ground state (8 atoms, 200 k-points): 3.0 min on 16 vCPUs (AMD EPYC).", "r²SCAN DFPT permittivity and Born charges with their ground state (8 atoms, 200 k-points, further k-points of its own for the field's response): 14 s on one H100 GPU.", "r²SCAN+rVV10 single point with band energies (8 atoms, 128 k-points, bands at 105 k-points): 15 s on 16 vCPUs (AMD EPYC).", "r²SCAN+rVV10 single point with band energies (8 atoms, 128 k-points, bands at 169 k-points): 2.4 min on 4 vCPUs (Intel Xeon).", "Together these used 62 vCPU-minutes and 14 s of an H100."]}}